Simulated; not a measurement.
{"formula": "Ba2(BO3)I", "space_group": "P-3m1", "property": "relaxed structure and formation energy", "method": {"name": "r²SCAN", "program": "dft", "known_error": "On oxides and halides in our tests, it missed measured formation enthalpies by 0.07 eV per atom and volumes by 1% on average. Its competing phases and elements may have used any of our builds. Put on one zero, their energies agreed within 0.13 meV per atom in nine of ten, but about one magnetic run in fifty ended in another state."}, "notes": ["A learned potential took the relaxation's first steps, and DFT finished it. No distortion of lower symmetry was looked for, except any that an order of spins or orbitals brings, so the crystal may be unstable against one.", "The values with spin–orbit coupling rest on a further run, with no atom moved. All the others leave it out.", "The hull is built from a list of measured and predicted phases of these elements, in the same method. Most of those were relaxed by a learned potential and then loosely by DFT, which in a few left the potential's cell as it was.", "A label such as Ba1 counts that element's sites, in the structure's order.", "Our list of phases has no other structure of this formula, so none was compared.", "The gap in r²SCAN is typically 20 to 30% too narrow, by our tests."], "values": {"formation_energy_eV_per_atom": -2.858, "energy_above_hull_meV_per_atom": 0, "cohesive_energy_eV_per_atom": 5.72, "band_gap_eV": 4.36, "gap_is_direct": true, "least_direct_gap_eV": 4.36, "density_g_per_cm3": 4.78, "volume_Å3_per_atom": 22.82, "magnetic_order": "none", "formation_energy_with_spin_orbit_eV_per_atom": -2.854, "band_gap_with_spin_orbit_eV": 4.36, "least_direct_gap_with_spin_orbit_eV": 4.36, "dimensions_of_bonding": 3, "is_polar": false, "nearest_neighbours_Å": {"B–O": 1.39, "Ba–O": 2.59, "Ba–I": 3.48}, "neighbours": {"Ba1": "9 O (6 at 2.86 and 3 at 2.91 Å), 3 Ba at 3.60 Å and 1 I at 3.79 Å", "Ba2": "3 O at 2.59 Å and 4 I (3 at 3.48 and 1 at 4.01 Å)", "B": "3 O at 1.39 Å", "O": "1 B at 1.39 Å and 4 Ba (1 at 2.59, 2 at 2.86 and 1 at 2.91 Å)", "I": "5 Ba (3 at 3.48, 1 at 3.79 and 1 at 4.01 Å)"}, "shortest_distances_of_other_pairs_Å": {"Ba–B": 3.28}, "lowest_mixture_of_other_formulas": [{"formula": "Ba3(BO3)2", "space_group": "C2/c", "share_of_atoms": 0.524, "formation_energy_eV_per_atom": -3.026, "structure_is_from": "our own calculations"}, {"formula": "Ba3(BO3)I3", "space_group": "P-1", "share_of_atoms": 0.476, "formation_energy_eV_per_atom": -2.642, "structure_is_by_analogy": true}], "energy_above_that_mixture_meV_per_atom": -14}, "structure": {"cell": {"a": 5.567, "c": 11.905}, "sites": [["Ba", "2d", "1/3", "2/3", 0.0684], ["Ba", "2d", "1/3", "2/3", 0.7242], ["B", "2c", 0, 0, 0.1223], ["O", "6i", 0.1441, 0.8559, 0.8781], ["I", "2d", "1/3", "2/3", 0.387]], "relaxed_in": "r²SCAN", "before_relaxation": {"source": "a guess, made by putting other elements into another crystal's structure, and relaxing or resizing it with learned potentials", "space_group": "P-3m1", "cell": {"a": 5.555, "c": 11.922}, "sites": [["Ba", "2d", "1/3", "2/3", 0.0679], ["Ba", "2d", "1/3", "2/3", 0.724], ["B", "2c", 0, 0, 0.1212], ["O", "6i", 0.1444, 0.8556, 0.8787], ["I", "2d", "1/3", "2/3", 0.3881]]}}, "notes_on_the_results": {"notes": ["Through its 9 O and 1 I, Ba1 shares faces with 7 Ba, edges with 3 B, and corners with 7 Ba and 3 B. Through its 3 O and 4 I, Ba2 shares faces with 4 Ba, edges with 3 Ba, and corners with 7 Ba and 3 B. Through its 3 O, B shares edges with 3 Ba, and corners with 6 Ba.", "The strongest bonds, judged by their lengths, form a three-dimensional network, which would be layers without the Ba–I bonds of 4.01 Å or more.", "The formation energy is relative to bcc Ba, α-rhombohedral B, O₂ molecules and solid I₂.", "The relaxed crystal is itself among the listed phases, one built by analogy with a form of Ba₂BO₃Br.", "No moments survive from a start with parallel spins.", "The band gap is direct, at Γ."]}, "run_times": {"relaxation_and_ground_state": ["The learned potential PET-MAD, first guess at the structure, which DFT may not use (14 atoms): 13 s on 4 vCPUs (Intel Xeon).", "r²SCAN single point, 2 runs (14 atoms, 36 k-points): 7 s and 13 s (spin-polarised) on 4 vCPUs (AMD EPYC).", "r²SCAN relaxation (14 atoms, 36 k-points, 7 steps): 16 s on 4 vCPUs (AMD EPYC).", "r²SCAN relaxation (14 atoms, 196 k-points, 2 steps): 9 s on 16 vCPUs (AMD EPYC).", "r²SCAN single point with band energies (14 atoms, 36 k-points, bands at 51 k-points): 8 s on 16 vCPUs (AMD EPYC).", "r²SCAN single point with band energies (14 atoms, 36 k-points, bands at 11 k-points): 9 s on 4 vCPUs (AMD EPYC).", "r²SCAN+SOC single point with band energies (14 atoms, 36 k-points, bands at 8 k-points): 9 s on 16 vCPUs (AMD EPYC).", "Together these used 11 vCPU-minutes."]}}